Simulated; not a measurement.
{"formula": "Sr4Ca3Sn3N2", "space_group": "Cmmm", "property": "plasma frequency and Fermi velocity", "method": {"name": "r²SCAN", "program": "The DFT code and BoltzTraP2 26.3.1", "known_error": "In our tests on 28 metals, its plasma frequencies missed the measured ones by 13% in the median and were mostly too high, most of all in the magnets Fe and FeSn, at 1.7 and 2.6 times the measured."}, "notes": ["BoltzTraP2 interpolated the bands from 797 irreducible k-points. The sums over the Fermi surface are at 300 K, without spin–orbit coupling. The plasma frequency is Drude's, unscreened. All electrons are taken to have one mean free path λ, which isn't calculated. Correlations that make electrons heavier are left out."], "caution": "Some of these results are doubtful; see the notes after them.", "structure": {"cell": {"a": 4.881, "b": 25.089, "c": 5.271}, "sites": [["Sr", "4i", 0, 0.1963, 0], ["Sr", "4j", 0, 0.0945, 0.5], ["Ca", "2a", 0, 0, 0], ["Ca", "4i", 0, 0.4079, 0], ["Sn", "2c", 0.5, 0, 0.5], ["Sn", "4j", 0, 0.2897, 0.5], ["N", "4i", 0, 0.0993, 0]], "relaxed_in": "r²SCAN", "starting_structure": "a calculated one from the Open Quantum Materials Database"}, "values": {"plasma_frequency_eV": 1.2, "rms_fermi_velocity_1e5_m_per_s": 4.75, "resistivity_times_mean_free_path_1e-16_ohm_m2": 172, "lowest_plasma_frequency_eV": 0.45, "highest_plasma_frequency_eV": 1.61, "resistivity_times_mean_free_path_along_best_axis_1e-16_ohm_m2": 97.0, "resistivity_times_mean_free_path_along_worst_axis_1e-16_ohm_m2": 984}, "ground_state": {"method": "r²SCAN", "program": "dft", "energy_above_hull_meV_per_atom": 2, "magnetic_order": "none"}, "notes_on_the_results": {"notes": ["The plasma frequency is 1.61 eV along a, 1.24 along c and 0.45 along b, with a root mean square of 1.20. On their own k-mesh, these sums have 0.066 states per eV and atom at the Fermi level.", "The resistivity times λ is 97.0 × 10⁻¹⁶ Ω m² along a, 164 along c and 984 along b, with a harmonic mean of 172.", "In this method it has few carriers, whose number rests on a slight overlap of the bands, so these figures are only rough.", "The remaining notes are on the crystal's structure and ground state.", "The ground state's bands, in r²SCAN, touch or overlap only slightly, and that functional can close a real gap."]}, "run_times": {"this_property": ["r²SCAN single point with band energies, 7 runs (12 atoms, 160 k-points): from 13 s (bands at 60 k-points) to 44 s (bands at 797 k-points) on 16 vCPUs (AMD EPYC), summing to 2.9 min.", "BoltzTraP2, band interpolation and Boltzmann transport, 4 runs (12 atoms): from 3 s (4 bands, 60 irreducible k-points) to 6 s (5 bands, 797 irreducible k-points) on 4 vCPUs (AMD EPYC), summing to 15 s.", "Together these used 47 vCPU-minutes."]}}